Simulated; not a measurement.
{"formula": "AcCoN3", "space_group": "C2/m", "property": "orbital make-up of the electronic states", "method": {"name": "r²SCAN, with Löwdin's projections of the states", "program": "our DFT code", "known_error": "In our tests on 61 crystals, our DFT code and VASP agreed within 0.05 eV on a centre and 1 point on a share nine times in ten, but another choice of orbitals often changes a share by 10 to 60% of itself, and typically moves a centre by 0.1 eV, or by 0.3 for an early metal's d and 0.7 for a metal's p."}, "notes": ["Our DFT code projects the states on free atoms' orbitals, made orthogonal by Löwdin's method, and our own script averages over energy, so counts and shares are approximate.", "A shell's centre is the mean energy of the middle 80% of its filled states, over all its element's atoms, and its marks are the means around their 10% and 90% points. Its count includes its share of the bonds, so a formally empty shell has one too.", "What a shell has below the lowest energy that is counted, as in the 2s bands of N, O and F, is left out, so its count can be short.", "Energies are from the valence-band top, and states are counted down to −12 eV. A shell may have gaps between its marks, so its centre is a mean and needn't be a level. Weight in a distant band can pull a mark far out, and the centre too.", "The shares of the highest filled and the lowest empty state are means over any states that are degenerate with them. Those within 0.3 eV can differ, since a flatter band nearby can outweigh that state.", "The rest of the states lies in shells that aren't named, such as most elements' outer s, or in no orbital, as between the atoms. Most metals' empty p shells aren't projected on, so their neighbours' counts and shares take in part of that weight.", "The d shell of Ac is wide enough to take in part of the neighbours' states, so its weight in the filled states can be too high.", "The f shell of Ac is empty in the free atom, so its count is mixed in from other states, and its weight in the filled states depends much on the projection.", "r²SCAN puts the empty f levels of Ac too low, so their share of the lowest empty states can be too high.", "The values leave out spin–orbit coupling."], "structure": {"cell": {"a": 10.821, "b": 4.227, "c": 7.481, "beta": 101.05}, "sites": [["Co", "4i", 0.0384, 0, 0.1518], ["Ac", "4i", 0.3338, 0, 0.2091], ["N", "4i", 0.1016, 0, 0.3716], ["N", "4i", 0.1323, 0, 0.9711], ["N", "4i", 0.1505, 0, 0.5265]], "relaxed_in": "r²SCAN", "starting_structure": "a calculated one, made by putting other elements into a structure from the Materials Project or the Crystallography Open Database and relaxing it with the learned potential PET-OMat"}, "values": {"filled_shells": {"Co 3d": {"electrons_per_atom": 7.5, "centre_eV": -2.06, "lower_mark_eV": -4.8, "upper_mark_eV": -0.7}, "Ac 6d": {"electrons_per_atom": 1.4, "centre_eV": -3.38, "lower_mark_eV": -7.4, "upper_mark_eV": -0.9}, "Ac 5f": {"electrons_per_atom": 0.4, "centre_eV": -3.23, "lower_mark_eV": -7.3, "upper_mark_eV": -0.5}, "N 2p": {"electrons_per_atom": 3.3, "centre_eV": -5.6, "lower_mark_eV": -8.2, "upper_mark_eV": -1.5}}, "shares_within_0.3_eV_of_the_valence_band_top_percent": {"Co 3d": 61, "N 2p": 27, "Ac 6d": 6, "Ac 5f": 4, "the rest": 2}, "shares_within_0.3_eV_of_the_conduction_band_bottom_percent": {"Co 3d": 40, "N 2p": 33, "Ac 6d": 16, "Ac 5f": 5, "the rest": 6}, "shares_of_the_highest_filled_state_percent": {"Co 3d": 62, "N 2p": 29, "Ac 5f": 4, "Ac 6d": 4, "the rest": 2}, "shares_of_the_lowest_empty_state_percent": {"N 2p": 45, "Ac 6d": 23, "Co 3d": 19, "Ac 5f": 5, "the rest": 8}}, "ground_state": {"method": "r²SCAN", "program": "our DFT code", "energy_above_hull_meV_per_atom": 0, "magnetic_order": "none"}, "notes_on_the_results": {"notes": ["The remaining notes are on the crystal's structure and ground state.", "At its size, the gap in r²SCAN is typically 20 to 40% too narrow, by our tests, and can be under half the real one."]}, "run_times": {"this_property": ["Our DFT code, r²SCAN single point with density of states (10 atoms, 256 k-points, 1,568-point k-mesh for the density of states): 19 s on 16 vCPUs (AMD EPYC)."]}}